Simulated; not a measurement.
{"material": "amorphous SiO₂/largely crystalline HfO₂ with an oxide layer of 75% In and 25% Lu", "family": "dipole layers between amorphous silica and largely crystalline hafnia", "design": {"dopant": "In", "codopant": "Lu", "share": 25}, "added_cations_1e14_per_cm2": {"In": 5.44, "Lu": 1.81}, "method": "Learned potentials made this structure. NEP89 quenched the two films, and PET-MAD relaxed them, and then, with every mass set to 25 u, melted the middle of the stack at 5000 K, held it at 3200 K for 4.5 ps, cooled it to 1400 K in 9 ps and then to 100 K, and relaxed it. r²SCAN at 500 eV (PAW, Γ point, dipole correction) then relaxed it for up to 12 steps, towards 0.12 eV/Å. Atoms tagged 0 stayed where the potentials put them, and those tagged 2 moved as one body. The undoped stacks' and crystalline oxides' values were calculated beforehand in the DFT code, with the same PAW files. A threshold shift is the vacuum step of a blank, which is the same stack with a layer of HfO₂, less this stack's.", "check_against_measurements": "This method missed its check: for six elements, differences between mean shifts were 0.32 V off, where 0.25 was allowed and predicting no change gives 0.44. That supports a large change's direction, and not its size. The other quantities are unchecked. No measured shift was compared for In. No measured shift was compared for Lu.", "limits": "There is no silicon channel, gate metal or fixed charge, and the layer was put at the interface by hand. The potentials have no explicit long-range electrostatics. PET-MAD's energies favour large dipoles more than r²SCAN's do, so it probably exaggerates differences between layers. The slab's free faces can set its gap. The melt's height is fixed by an assumed volume for each oxide, which the added thickness mostly repeats.", "note": "This is one small glass. Its step scatters from glass to glass by 0.6 to 1.2 V, depending on the layer, so only the mean of many is a prediction. A state's shares are as the DFT code divides it among the atoms, and another division would give other shares.", "zero_of_the_shifts": "The blank only adds HfO₂ to HfO₂, which should shift nothing, yet its vacuum step lies 0.26 ± 0.05 V from that of the stack with no layer, for an unknown cause. So the zero of these shifts is unsure by about that much, and those from the blank were mostly more negative than the measured ones. This layer's mean shift is negative from the blank and positive from the stack with no layer, so the calculation doesn't show which way it moves a threshold.", "threshold_shift_of_all_cells_V": {"mean": -0.205, "standard_error": 0.072, "cells": 127, "mean_from_the_stack_with_no_layer": 0.057}, "r2SCAN": {"vacuum_step_hafnia_less_silica_eV": -1.214, "slab_gap_eV": 2.872, "highest_filled_state_shares": {"O": 0.94, "Si": 0.0, "Hf": 0.05, "In": 0.0, "Lu": 0.0}, "lowest_empty_state_shares": {"O": 0.54, "Si": 0.02, "Hf": 0.07, "In": 0.36, "Lu": 0.01}, "threshold_shift_V": -0.413, "largest_force_left_eV_per_angstrom": 0.108, "dopants": {"In": {"effective_coordination_number": 4.81, "oxygen_bond_angstrom": 2.156, "share_of_its_oxygens_on_Si": 0.4, "share_of_its_oxygens_on_Hf": 0.68}, "Lu": {"effective_coordination_number": 5.99, "oxygen_bond_angstrom": 2.263, "share_of_its_oxygens_on_Si": 0.23, "share_of_its_oxygens_on_Hf": 0.85}}, "Si_O_Si_bridges": 41, "oxygens_on_one_Si": 14, "O_O_bonds": 0}, "structure_from_the_learned_potentials": {"cell_angstrom": [10.5, 10.5, 29.0], "elements": "O O O Si O Si Si Si O O O O O O Si O Si Si O O O O O O Si O Si O O Si Si Si O Si O O O Si Si O O O O O O O O Si O O O Si O Si O O O O O O Si O Si O Si O Si O Si O Si O O O O O O O Hf O O O O O O Hf Hf Hf O Hf O Hf O O Hf O O O O O O O O O O Hf O O Hf O O O O Hf O Hf Hf O O O O Hf O Hf O O Hf O O O Hf Hf O O Hf Hf Hf Hf O Hf Hf O O Hf O O In O O O In O In In O O In O O O O In Lu Lu", "tags": "10100011111111100111100011000101010111110011101110101110000000100111000011211211212212221111122212121121122211221111222221211221111121222221222111111111111111111111", "positions_angstrom": [[5.436, 7.639, 11.527], [4.009, 0.845, 5.759], [8.964, 0.888, 12.465], [4.506, 9.771, 5.874], [3.148, 3.468, 6.226], [2.521, 4.906, 6.823], [3.892, 5.096, 9.711], [8.329, 3.023, 9.053], [4.945, 10.017, 12.573], [9.186, 7.069, 12.658], [8.818, 2.862, 10.601], [6.018, 2.952, 12.907], [3.039, 6.125, 10.622], [9.922, 9.553, 14.156], [2.959, 4.89, 14.678], [4.399, 2.02, 8.119], [7.486, 9.611, 6.065], [5.103, 2.502, 9.506], [2.286, 6.354, 14.89], [3.352, 8.861, 10.745], [9.554, 8.637, 10.393], [7.993, 0.663, 5.924], [10.472, 0.589, 6.308], [8.596, 8.468, 5.651], [4.878, 9.145, 11.215], [7.658, 6.968, 10.578], [9.773, 7.464, 6.207], [3.448, 8.718, 5.163], [9.188, 4.302, 8.336], [1.515, 2.625, 13.34], [3.411, 1.947, 6.822], [8.529, 8.017, 11.444], [0.634, 7.739, 5.317], [9.363, 2.385, 12.035], [2.069, 1.305, 7.48], [4.334, 8.002, 15.862], [1.579, 7.632, 12.251], [8.544, 10.19, 13.492], [2.339, 7.586, 10.858], [6.671, 2.999, 9.099], [2.666, 6.396, 6.115], [0.243, 10.16, 8.704], [9.247, 1.487, 16.553], [3.939, 3.538, 10.085], [0.673, 2.198, 14.702], [9.349, 5.873, 6.134], [5.763, 9.667, 9.914], [8.388, 6.216, 13.835], [1.348, 7.785, 9.604], [8.902, 1.745, 8.202], [5.12, 1.503, 10.755], [9.834, 4.478, 6.848], [5.475, 5.371, 10.094], [7.165, 3.742, 13.62], [0.448, 2.658, 12.114], [1.863, 9.152, 7.003], [10.144, 7.732, 7.784], [6.03, 9.548, 5.292], [9.42, 3.087, 6.042], [0.948, 4.583, 6.997], [9.185, 1.55, 6.602], [3.348, 5.159, 8.18], [6.077, 6.829, 10.27], [7.209, 9.273, 7.628], [2.166, 7.961, 5.888], [6.629, 2.235, 17.558], [0.054, 8.585, 9.106], [7.862, 9.134, 12.412], [1.078, 0.036, 7.364], [4.611, 9.432, 7.472], [5.838, 8.989, 8.426], [5.655, 7.423, 8.815], [8.824, 3.067, 19.353], [3.935, 7.156, 19.691], [1.786, 4.268, 23.785], [8.699, 3.276, 13.251], [5.503, 10.183, 17.337], [4.224, 0.759, 23.835], [2.371, 7.765, 16.528], [0.478, 4.913, 19.928], [1.821, 2.521, 21.828], [7.371, 5.402, 19.313], [1.784, 0.768, 23.781], [7.037, 7.762, 23.786], [3.093, 0.335, 19.874], [5.662, 4.262, 22.312], [0.414, 4.264, 22.309], [8.33, 6.011, 23.409], [1.612, 2.379, 19.032], [10.196, 1.735, 18.553], [9.228, 7.293, 18.715], [5.45, 5.755, 19.291], [7.618, 7.086, 15.032], [4.227, 4.261, 23.836], [5.662, 0.76, 22.313], [9.475, 0.764, 23.837], [2.731, 1.652, 12.967], [1.823, 9.512, 21.827], [8.872, 5.376, 16.957], [9.478, 4.263, 23.835], [8.017, 9.016, 17.16], [1.93, 6.09, 17.725], [9.793, 2.516, 22.019], [7.209, 3.684, 15.25], [0.138, 3.569, 17.406], [8.328, 9.51, 23.411], [9.798, 9.516, 22.022], [4.545, 2.51, 22.022], [2.094, 6.326, 19.775], [3.15, 4.528, 19.592], [7.072, 6.013, 21.826], [9.796, 6.013, 22.016], [5.516, 3.81, 20.116], [6.938, 2.33, 19.538], [6.215, 7.958, 19.822], [2.111, 3.955, 17.851], [8.327, 2.513, 23.412], [4.547, 9.51, 22.019], [7.073, 9.507, 21.828], [7.037, 4.265, 23.782], [1.786, 7.761, 23.779], [4.678, 1.484, 12.703], [1.823, 6.009, 21.823], [9.051, 7.359, 16.716], [4.593, 4.991, 14.562], [4.547, 6.01, 22.019], [0.411, 0.766, 22.312], [0.521, 10.471, 17.779], [2.728, 8.835, 18.169], [5.32, 5.412, 17.338], [1.439, 9.763, 19.522], [3.546, 2.335, 19.913], [9.478, 7.761, 23.832], [0.146, 0.632, 20.234], [0.414, 7.762, 22.307], [5.665, 7.76, 22.312], [3.078, 6.01, 23.408], [3.077, 2.512, 23.41], [4.227, 7.76, 23.836], [9.231, 5.082, 18.907], [3.078, 9.509, 23.41], [7.07, 2.511, 21.829], [7.034, 0.761, 23.782], [7.402, 0.412, 16.781], [8.097, 0.495, 18.934], [7.21, 5.335, 13.19], [4.258, 10.15, 15.653], [2.247, 9.635, 15.485], [3.902, 2.659, 17.986], [2.862, 3.915, 15.983], [8.009, 8.916, 19.458], [9.722, 5.588, 14.514], [9.41, 3.57, 15.68], [0.436, 0.242, 15.638], [4.824, 1.459, 14.915], [0.866, 7.911, 20.17], [0.585, 7.326, 13.908], [2.146, 4.14, 13.496], [0.345, 7.827, 15.997], [7.572, 0.114, 14.727], [5.512, 0.978, 20.146], [5.647, 6.472, 15.567], [4.642, 9.408, 19.2], [5.127, 3.205, 16.281]]}, "structure_after_r2SCAN": {"cell_angstrom": [10.5, 10.5, 29.0], "elements": "O O O Si O Si Si Si O O O O O O Si O Si Si O O O O O O Si O Si O O Si Si Si O Si O O O Si Si O O O O O O O O Si O O O Si O Si O O O O O O Si O Si O Si O Si O Si O Si O O O O O O O Hf O O O O O O Hf Hf Hf O Hf O Hf O O Hf O O O O O O O O O O Hf O O Hf O O O O Hf O Hf Hf O O O O Hf O Hf O O Hf O O O Hf Hf O O Hf Hf Hf Hf O Hf Hf O O Hf O O In O O O In O In In O O In O O O O In Lu Lu", "tags": "10100011111111100111100011000101010111110011101110101110000000100111000011211211212212221111122212121121122211221111222221211221111121222221222111111111111111111111", "positions_angstrom": [[5.574, 7.564, 11.524], [4.009, 0.845, 5.759], [9.168, 0.729, 12.185], [4.506, 9.771, 5.874], [3.148, 3.468, 6.226], [2.521, 4.906, 6.823], [3.941, 5.075, 9.694], [8.329, 3.035, 9.017], [5.09, 9.948, 12.567], [9.395, 6.971, 12.419], [8.799, 2.862, 10.557], [6.257, 2.854, 12.654], [3.117, 6.129, 10.6], [10.08, 9.44, 13.925], [3.201, 4.79, 14.289], [4.399, 2.02, 8.119], [7.486, 9.611, 6.065], [5.161, 2.511, 9.448], [2.537, 6.254, 14.511], [3.555, 8.846, 10.616], [9.691, 8.581, 10.332], [7.993, 0.663, 5.924], [10.472, 0.589, 6.308], [8.596, 8.468, 5.651], [5.04, 9.077, 11.201], [7.75, 6.904, 10.419], [9.773, 7.464, 6.207], [3.448, 8.718, 5.163], [9.188, 4.302, 8.336], [1.704, 2.557, 12.994], [3.411, 1.947, 6.822], [8.639, 7.922, 11.297], [0.634, 7.739, 5.317], [9.518, 2.257, 11.85], [2.069, 1.305, 7.48], [4.637, 7.861, 15.403], [1.711, 7.837, 12.081], [8.72, 10.083, 13.258], [2.481, 7.63, 10.722], [6.686, 3.055, 9.006], [2.666, 6.396, 6.115], [0.243, 10.16, 8.704], [9.54, 1.38, 16.209], [4.003, 3.518, 10.096], [0.913, 2.109, 14.364], [9.349, 5.873, 6.134], [5.932, 9.619, 9.927], [8.67, 6.048, 13.562], [1.519, 7.82, 9.445], [8.902, 1.745, 8.202], [5.262, 1.423, 10.6], [9.834, 4.478, 6.848], [5.533, 5.334, 10.031], [7.38, 3.646, 13.392], [0.589, 2.583, 11.806], [1.863, 9.152, 7.003], [10.144, 7.732, 7.784], [6.03, 9.548, 5.292], [9.42, 3.087, 6.042], [0.948, 4.583, 6.997], [9.185, 1.55, 6.602], [3.348, 5.159, 8.18], [6.155, 6.779, 10.216], [7.209, 9.273, 7.628], [2.166, 7.961, 5.888], [6.933, 2.12, 17.192], [0.16, 8.573, 9.055], [7.95, 9.007, 12.276], [1.078, 0.036, 7.364], [4.611, 9.432, 7.472], [5.838, 8.989, 8.426], [5.655, 7.423, 8.815], [9.222, 2.958, 19.019], [4.297, 7.08, 19.29], [2.254, 4.139, 23.356], [8.904, 3.047, 13.163], [5.8, 10.04, 16.91], [4.693, 0.63, 23.406], [2.702, 7.668, 16.119], [0.897, 4.79, 19.482], [2.289, 2.392, 21.399], [7.64, 5.135, 18.868], [2.253, 0.639, 23.352], [7.506, 7.633, 23.357], [3.498, 0.234, 19.461], [6.131, 4.133, 21.883], [0.882, 4.135, 21.88], [8.799, 5.882, 22.98], [1.961, 2.301, 18.708], [10.552, 1.627, 18.186], [9.524, 7.151, 18.437], [5.72, 5.598, 18.891], [7.925, 6.914, 14.764], [4.696, 4.132, 23.407], [6.13, 0.631, 21.884], [9.943, 0.634, 23.408], [2.897, 1.565, 12.621], [2.291, 9.383, 21.398], [9.259, 5.272, 16.634], [9.946, 4.134, 23.406], [8.325, 8.914, 16.902], [2.273, 5.996, 17.315], [10.262, 2.386, 21.59], [7.391, 3.737, 15.01], [0.477, 3.426, 17.036], [8.797, 9.381, 22.982], [10.267, 9.387, 21.593], [5.014, 2.381, 21.593], [2.466, 6.248, 19.34], [3.574, 4.484, 19.172], [7.541, 5.884, 21.397], [10.265, 5.884, 21.587], [5.839, 3.651, 19.725], [7.321, 2.271, 19.148], [6.589, 7.821, 19.49], [2.423, 3.859, 17.494], [8.796, 2.384, 22.983], [5.015, 9.38, 21.59], [7.542, 9.378, 21.399], [7.505, 4.136, 23.353], [2.255, 7.632, 23.35], [4.847, 1.447, 12.531], [2.292, 5.88, 21.394], [9.336, 7.27, 16.442], [4.824, 4.883, 14.119], [5.016, 5.881, 21.59], [0.88, 0.637, 21.883], [0.907, 10.392, 17.371], [3.121, 8.732, 17.747], [5.557, 5.316, 16.939], [1.848, 9.666, 19.082], [3.907, 2.232, 19.541], [9.947, 7.632, 23.403], [0.543, 0.49, 19.826], [0.882, 7.633, 21.878], [6.134, 7.631, 21.883], [3.546, 5.881, 22.979], [3.545, 2.383, 22.981], [4.695, 7.631, 23.407], [9.561, 4.972, 18.566], [3.547, 9.38, 22.981], [7.539, 2.382, 21.4], [7.502, 0.632, 23.353], [7.7, 0.304, 16.497], [8.477, 0.419, 18.588], [7.505, 5.196, 12.852], [4.609, 9.973, 15.163], [2.542, 9.51, 15.073], [4.191, 2.564, 17.613], [3.128, 3.826, 15.6], [8.382, 8.846, 19.207], [10.021, 5.395, 14.16], [9.701, 3.436, 15.355], [0.752, 0.136, 15.256], [5.008, 1.41, 14.644], [1.253, 7.822, 19.752], [0.78, 7.228, 13.666], [2.347, 4.061, 13.119], [0.624, 7.729, 15.728], [7.739, 0.066, 14.452], [5.954, 0.837, 19.739], [5.925, 6.308, 15.136], [5.028, 9.286, 18.809], [5.386, 3.121, 15.954]]}, "run_times": ["melt and quench of 2 cells with the learned potential PET-MAD, 64 runs (164 atoms): 2,206 to 5,253 s each on 4 vCPUs (AMD EPYC, Intel Xeon).", "r²SCAN relaxation, 128 runs (164 atoms): 121 to 874 s each on 16 vCPUs (AMD EPYC, Intel Xeon).", "HSE06 single point, 4 runs (164 atoms): 380 to 559 s each on 16 vCPUs (AMD EPYC)."]}